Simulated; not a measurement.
{"defect": "Al in place of Si", "place": "10.4 Å from the electrode's outer plane at interface 2, in the amorphous SiO₂", "stack": "amorphous SiO₂ between TiN(001) electrodes with 1.7 more O per nm²", "series": ["Al in place of the oxide's cation, in a stack of amorphous SiO₂ between TiN(001) electrodes with 1.7 more O per nm², by its depth", "Impurities in place of the oxide's cation in the middle of the oxide, in a stack of amorphous SiO₂ between TiN(001) electrodes with 1.7 more O per nm², by the element", "Al in place of the oxide's cation in the middle of the oxide, for amorphous SiO₂ between electrodes, by the electrode"], "model": "The clean cell has 266 atoms and an area of 116 Å², with sides of 10.8 and 10.8 Å. It repeats the electrode and the oxide with no vacuum, so it's a shorted capacitor with two interfaces, whose outer planes of metal are 20.8 Å apart. The electrode is 5 atomic planes of rock-salt TiN(001). It has r²SCAN's lattice. The oxide has 2 O atoms beyond its formula for each interface. The learned potential PET-MAD melted the oxide and cooled it over 19 ps to its bulk's density, with springs that kept the electrode whole, the silica fully bonded and the layers from mixing. r²SCAN took the lowest of 2 such stacks, tried 14 local disturbances on it (none of the last round lowered it by over 0.06 eV), and relaxed its atoms and period. It is one model, and a real interface has many structures. A barrier comes from a straight line through the oxide's inner potentials, extended towards the metal, though in a glass they can bend. ", "method": "Plane-wave PAW DFT, with waves that fade out about a cutoff of 510 eV and end at 561, a shifted 2×2×1 k-mesh and 0.2 eV of Gaussian smearing, extrapolated to none. The meta-GGA r²SCAN and the screened hybrid HSE06 each relaxed all the atoms, and the meta-GGA LAK is a single point on r²SCAN's structures. Each functional's last run had a search for lower electronic states, and a free spin unless a note says otherwise. A hybrid gives the oxide the widest gap of these, and is the least suited to the metal. The learned potential PET-MAD relaxed 15 starts at this site. r²SCAN relaxed 4 of the resulting forms, and then the lowest with its ions moved as for a higher and a lower charge. HSE06 began from r²SCAN's lowest, from any near rival of another charge, and with those moves if a level lay near the Fermi level. Before r²SCAN's lowest form was chosen, another learned potential relaxed 64 distortions of the best so far, which gave no new form to try. The lattice is the clean stack's. Every formation energy includes r²SCAN's step to a 4×4×1 mesh, which is −0.01 eV. The oxide's band edges are its bulk's in the same functional, lined up by the potential at its inner atoms. A glass's lie in the tails of its bands. The cell is neutral, so any charge on the defect comes from the electrodes, whose Fermi level sets it. Every value is for this cell's 8.6 × 10¹³ defects per cm², with no correction to a lone defect. Inside the oxide that density favours smaller charges, lowers a positive defect's levels and raises a negative one's. No value has vibrations or temperature.", "known_errors": "Against 10 measured barriers for electrons, in stacks with stoichiometric interfaces, HSE06 was 1.34 eV off on average (42% of their size), mostly too low. That failed our check, as it did no better between like cases than predicting no change. Against 8 measured barriers for electrons, in stacks with oxidised interfaces, HSE06 was 0.80 eV off on average (25% of their size), mostly too low. That failed our check, as it did no better between like cases than predicting no change. A defect's shift of the barrier had the measured sign in 9 of 9 cases in HSE06, as a median over sites, though 7 of those medians were under 0.1 eV. No formation energy or size of a shift was checked. Where this model's barriers differ from a real gate's, a defect inside the oxide can take another charge there, and its energy differs by about its charge times that. In r²SCAN, doubling the cell's area (at one k-point) lowered the formation energies of charged defects inside the oxide by 0.07 to 0.21 eV in HfO₂ (four cases, averaging 3.5% of their mean size) and by 0.4 to 0.5 eV in SiO₂ (three, 23%). It moved two in amorphous Al₂O₃ by −0.1 and +0.7 eV, the second of which had rebuilt the small cell's glass, and two at an interface by up to 0.06 eV. A harder search, from other random starts, agreed within 0.02 eV in 22 of 23 sampled cases, and lowered one O vacancy in a glass by 1.4 eV (23%). Both used only PET-MAD. Further starts from another learned potential lowered 5 of 50 cases by over 0.1 eV, by a median of 0.4 eV (19%) and up to 4.8, and the method says whether this case had those. No search annealed, so a lower form can still be missed, above all in a glass.", "notes": ["By a continuum model that is good to about a factor of two, with a charge of −1 its periodic copies raise the formation energy by roughly 0.3 eV, against a lone defect's between the same electrodes."], "conventions": "A formation energy exchanges atoms with fcc Al and Si. A solid element has its r²SCAN structure and no spin, and a hybrid's energy for a metal is a doubtful zero. Edges and peaks count from the Fermi level, and the near atoms' places from the defect, with z rising through the oxide from interface 1 to 2. The barrier runs from the Fermi level to the oxide's conduction edge, and HSE06's is for its own relaxed stack. The bands' shift fades towards a far electrode because the two are shorted. A peak is one in the density of Kohn–Sham states on the oxide's atoms near the defect, between −5 and +2.8 eV, and isn't a charge transition level. An orbital of both spins that lay wholly on those atoms would count as two states. The defect's charge state counts from the clean site, and is inferred from the count of electrons, the spin and the electrode's gain of Bader electrons, where those agree. Other charge states are given if they were found within 0.7 eV in r²SCAN, or 0.35 in HSE06. The electrode's gain is a tenth to four fifths of the charge, since the oxide's polarisation offsets part of it, and its outer layer can take part.", "the_site_in_the_clean_stack_in_r²SCAN": [{"atom": "Si178", "bonds_angstrom": ["O 1.60", "O 1.61", "O 1.62", "O 1.62"], "bader_charge": 3.36}], "formation_energy_eV": {"HSE06": 0.25, "LAK": -0.04, "r²SCAN": 0.19}, "inferred_charge_state": {"HSE06": "−1", "LAK": "−1", "r²SCAN": "−1"}, "electron_barrier_of_the_clean_interface_eV": {"HSE06": 2.79, "LAK": 2.3, "r²SCAN": 2.58}, "agreement_of_the_functionals": {"formation_energy": "within 0.05 eV of zero in some, with a spread of 0.29 eV, or 181% of its mean size"}, "relaxed_structure": {"HSE06": {"bonds_angstrom": {"Al267": {"O136": 1.71, "O173": 1.72, "O247": 1.74, "O183": 1.75}}, "largest_move_of_a_host_atom_angstrom": {"within 5 Å": 0.2, "beyond": 0.09}, "near_atoms_angstrom": {"Al267": [0.0, 0.0, 0.0], "O136": [1.66, -0.1, 0.41], "O173": [-0.06, 1.45, -0.93], "O247": [-0.6, -1.47, -0.71], "O183": [-0.78, 0.26, 1.55], "Si187": [-0.49, -0.84, 2.63], "O181": [0.0, -2.29, 1.97], "Si135": [-1.95, -2.29, -0.59], "Si166": [3.09, -0.07, -0.23], "Si210": [0.57, 2.87, -1.18], "O226": [-2.85, -1.83, 0.7], "O175": [3.18, 0.34, -1.81], "O195": [0.94, -0.79, 3.52], "O212": [-0.43, 3.12, 2.28], "O167": [0.87, 3.79, 0.16], "Si180": [1.36, -2.25, 2.89], "O227": [-2.78, -1.94, -1.97]}}, "r²SCAN": {"bonds_angstrom": {"Al267": {"O136": 1.72, "O173": 1.72, "O247": 1.74, "O183": 1.75}}, "largest_move_of_a_host_atom_angstrom": {"within 5 Å": 0.18, "beyond": 0.1}}}, "electrons": {"HSE06": {"oxide_edges_nearest_the_defect_in_the_clean_stack_eV": {"valence": -4.77, "conduction": 2.7}, "those_edges_as_the_layer_of_defects_shifts_them_eV": {"valence": -3.25, "conduction": 4.22}, "peaks_that_it_adds_in_that_gap": [{"eV": -2.69, "state": "filled", "states_on_the_near_atoms": 5.8, "mostly_on": ["O247", "O183", "O136", "O181"]}], "bader_electrons_gained_by_the_electrode": -0.5, "bader_charges": {"Al267": 2.59, "O136": -1.68, "O173": -1.68, "O247": -1.67, "O183": -1.67}, "their_changes_from_the_clean_stack": {"O136": 0.0, "O173": 0.0, "O247": -0.01, "O183": 0.0}, "spin_on_the_near_atoms_muB": 0.0, "shift_of_the_oxide's_bands_eV_by_distance_from_that_interface": {"4 Å": 0.41, "6 Å": 1.14, "9 Å": 1.5, "13 Å": 1.25, "17 Å": 0.35}}, "LAK": {"oxide_edges_nearest_the_defect_in_the_clean_stack_eV": {"valence": -3.97, "conduction": 2.25}, "those_edges_as_the_layer_of_defects_shifts_them_eV": {"valence": -2.47, "conduction": 3.75}, "peaks_that_it_adds_in_that_gap": [{"eV": -1.87, "state": "filled", "states_on_the_near_atoms": 6.3, "mostly_on": ["O247", "O136", "O183", "O173"]}], "bader_electrons_gained_by_the_electrode": -0.49, "bader_charges": {"Al267": 2.61, "O136": -1.7, "O173": -1.7, "O247": -1.69, "O183": -1.69}, "their_changes_from_the_clean_stack": {"O136": 0.01, "O173": 0.0, "O247": 0.0, "O183": 0.0}, "spin_on_the_near_atoms_muB": 0.0, "shift_of_the_oxide's_bands_eV_by_distance_from_that_interface": {"4 Å": 0.4, "6 Å": 1.11, "9 Å": 1.48, "13 Å": 1.24, "17 Å": 0.36}}, "r²SCAN": {"oxide_edges_nearest_the_defect_in_the_clean_stack_eV": {"valence": -3.84, "conduction": 2.53}, "those_edges_as_the_layer_of_defects_shifts_them_eV": {"valence": -2.34, "conduction": 4.02}, "peaks_that_it_adds_in_that_gap": [{"eV": -1.77, "state": "filled", "states_on_the_near_atoms": 6.1, "mostly_on": ["O247", "O136", "O183", "O173"]}], "bader_electrons_gained_by_the_electrode": -0.48, "bader_charges": {"Al267": 2.6, "O136": -1.69, "O173": -1.69, "O247": -1.68, "O183": -1.67}, "their_changes_from_the_clean_stack": {"O136": 0.01, "O173": 0.0, "O247": 0.0, "O183": 0.0}, "spin_on_the_near_atoms_muB": 0.0, "shift_of_the_oxide's_bands_eV_by_distance_from_that_interface": {"4 Å": 0.4, "6 Å": 1.11, "9 Å": 1.47, "13 Å": 1.24, "17 Å": 0.36}}}, "run_times": ["search of the defect's forms with the learned potential PET-MAD (266 atoms): 160 s on 16 vCPUs (AMD EPYC).", "relaxation with r²SCAN, 7 runs (266 atoms): 79 to 911 s each on 16 vCPUs (AMD EPYC).", "single point with r²SCAN, 4 runs (266 atoms): 369 to 1,164 s each on 16 vCPUs (AMD EPYC).", "relaxations with a learned potential, and not DFT (266 atoms): 11 s on one shared H100.", "single point with HSE06, 3 runs (266 atoms): 202 to 319 s each on one H200.", "relaxation with HSE06, 2 runs (266 atoms): 31 to 265 s each on one H200.", "single point with LAK, 2 runs (266 atoms): 733 to 1,672 s each on 16 vCPUs (AMD EPYC)."]}